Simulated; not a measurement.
{"series": "Responses to fields and strains: ZrO2 with 2 X on cation sites and 2 anion vacancies, in a cell of 32 formula units, as a (111) film at 0% strain", "what_changes": "the element X", "about": "These values are gathered from the members' own records, and the series may have further members that aren't given here. A pair of members is compared in the methods that have both. The methods disagree on it if two put it in opposite orders, each by more than any stated margin, and it's otherwise too close to tell if one is within that margin. Signs are counted likewise. A percentage is null where the mean size is within the margin. Agreement between methods doesn't show that they're right.", "quantities": [{"quantity": "the polar phase's static permittivity normal to the film", "methods_and_checks": ["DFT, for one domain at 0 K, from structures that the learned potential PET-MAD proposed. Each functional has its own relaxations. Against measurements, the static permittivity of stress-free cells in r²SCAN+rVV10 had errors of −31 to +145% (8 values) in HfO2 and its alloys and −11 to +27% (6 values) in ZrO2 and its alloys."], "members": [{"member": "Sr", "r²SCAN+rVV10": 26.7, "r²SCAN": 28.0, "PBEsol": 28.2, "LDA": 26.4}, {"member": "Mg", "note": "Its own record lists a doubt. The polar phase's ions don't respond linearly to fields of ±1 MV/cm in r²SCAN+rVV10, so its linear values may hold only for much smaller ones.", "r²SCAN+rVV10": 31.4, "r²SCAN": 29.1, "PBEsol": 29.6}, {"member": "Ca", "note": "In every method the polar cell lies 42% of the way from the pure phase to the tetragonal phase, so its piezoelectric constants can be far from an undistorted one's.", "r²SCAN+rVV10": 33.7, "r²SCAN": 33.9, "PBEsol": 34.3}, {"member": "Ba", "r²SCAN+rVV10": 26.7, "r²SCAN": 28.2, "PBEsol": 28.6, "LDA": 26.3}], "agreement": {"margin": 0.3, "all methods": {"on_each_member's_sign": {"agree": 4, "disagree": 0}, "on_each_pair's_order": {"agree": 5, "disagree": 0, "too_close_to_tell": 1}}, "r²SCAN against r²SCAN+rVV10": {"on_each_member's_sign": {"agree": 4, "disagree": 0}, "on_each_pair's_order": {"agree": 5, "disagree": 0, "too_close_to_tell": 1}, "mean_difference": 0.175, "mean_absolute_difference_as_percent_of_the_mean_size": 4.5, "mean_absolute_difference_in_changes_between_members_as_percent_of_their_mean_size": 48.6}, "PBEsol against r²SCAN+rVV10": {"on_each_member's_sign": {"agree": 4, "disagree": 0}, "on_each_pair's_order": {"agree": 5, "disagree": 0, "too_close_to_tell": 1}, "mean_difference": 0.55, "mean_absolute_difference_as_percent_of_the_mean_size": 4.9, "mean_absolute_difference_in_changes_between_members_as_percent_of_their_mean_size": 46.7}, "LDA against r²SCAN+rVV10": {"on_each_member's_sign": {"agree": 2, "disagree": 0}, "on_each_pair's_order": {"agree": 0, "disagree": 0, "too_close_to_tell": 1}, "mean_difference": -0.35, "mean_absolute_difference_as_percent_of_the_mean_size": 1.3, "mean_absolute_difference_in_changes_between_members_as_percent_of_their_mean_size": null}}}, {"quantity": "the polar phase's e33, in C/m²", "methods_and_checks": ["DFT, for one domain at 0 K, from structures that the learned potential PET-MAD proposed. Each functional has its own relaxations. Signs are for an axis along the polarisation, as counted from the fluorite structure. This quantity wasn't checked against measurements in HfO2 or ZrO2."], "members": [{"member": "Sr", "r²SCAN+rVV10": -1.58, "r²SCAN": -1.36, "PBEsol": -1.44, "LDA": -1.72}, {"member": "Mg", "note": "Its own record lists a doubt. The polar phase's ions don't respond linearly to fields of ±1 MV/cm in r²SCAN+rVV10, so its linear values may hold only for much smaller ones.", "r²SCAN+rVV10": -0.4, "r²SCAN": -0.53, "PBEsol": -0.68}, {"member": "Ca", "note": "In every method the polar cell lies 42% of the way from the pure phase to the tetragonal phase, so its piezoelectric constants can be far from an undistorted one's.", "r²SCAN+rVV10": 0.36, "r²SCAN": 0.27, "PBEsol": 0.28}, {"member": "Ba", "r²SCAN+rVV10": -1.75, "r²SCAN": -1.57, "PBEsol": -1.7, "LDA": -1.99}], "agreement": {"margin": 0.015, "all methods": {"on_each_member's_sign": {"agree": 4, "disagree": 0}, "on_each_pair's_order": {"agree": 6, "disagree": 0}}, "r²SCAN against r²SCAN+rVV10": {"on_each_member's_sign": {"agree": 4, "disagree": 0}, "on_each_pair's_order": {"agree": 6, "disagree": 0}, "mean_difference": 0.045, "mean_absolute_difference_as_percent_of_the_mean_size": 15.2, "mean_absolute_difference_in_changes_between_members_as_percent_of_their_mean_size": 17.6}, "PBEsol against r²SCAN+rVV10": {"on_each_member's_sign": {"agree": 4, "disagree": 0}, "on_each_pair's_order": {"agree": 6, "disagree": 0}, "mean_difference": -0.0425, "mean_absolute_difference_as_percent_of_the_mean_size": 13.4, "mean_absolute_difference_in_changes_between_members_as_percent_of_their_mean_size": 18.5}, "LDA against r²SCAN+rVV10": {"on_each_member's_sign": {"agree": 2, "disagree": 0}, "on_each_pair's_order": {"agree": 1, "disagree": 0}, "mean_difference": -0.19, "mean_absolute_difference_as_percent_of_the_mean_size": 11.4, "mean_absolute_difference_in_changes_between_members_as_percent_of_their_mean_size": 58.8}}}, {"quantity": "the polar phase's d33 with its plane clamped, in pm/V", "methods_and_checks": ["DFT, for one domain at 0 K, from structures that the learned potential PET-MAD proposed. Each functional has its own relaxations. Signs are for an axis along the polarisation, as counted from the fluorite structure. This quantity wasn't checked against measurements in HfO2 or ZrO2."], "members": [{"member": "Sr", "r²SCAN+rVV10": -3.88, "r²SCAN": -4.49, "PBEsol": -3.59, "LDA": -2.8}, {"member": "Mg", "note": "Its own record lists a doubt. The polar phase's ions don't respond linearly to fields of ±1 MV/cm in r²SCAN+rVV10, so its linear values may hold only for much smaller ones.", "r²SCAN+rVV10": 2.78, "r²SCAN": 1.42, "PBEsol": 1.69}, {"member": "Ca", "note": "In every method the polar cell lies 42% of the way from the pure phase to the tetragonal phase, so its piezoelectric constants can be far from an undistorted one's.", "r²SCAN+rVV10": 3.41, "r²SCAN": 1.7, "PBEsol": 2.48}, {"member": "Ba", "r²SCAN+rVV10": -5.0, "r²SCAN": -6.15, "PBEsol": -5.37, "LDA": -4.26}], "agreement": {"margin": 0.05, "all methods": {"on_each_member's_sign": {"agree": 4, "disagree": 0}, "on_each_pair's_order": {"agree": 6, "disagree": 0}}, "r²SCAN against r²SCAN+rVV10": {"on_each_member's_sign": {"agree": 4, "disagree": 0}, "on_each_pair's_order": {"agree": 6, "disagree": 0}, "mean_difference": -1.21, "mean_absolute_difference_as_percent_of_the_mean_size": 32.1, "mean_absolute_difference_in_changes_between_members_as_percent_of_their_mean_size": 11.0}, "PBEsol against r²SCAN+rVV10": {"on_each_member's_sign": {"agree": 4, "disagree": 0}, "on_each_pair's_order": {"agree": 6, "disagree": 0}, "mean_difference": -0.525, "mean_absolute_difference_as_percent_of_the_mean_size": 17.8, "mean_absolute_difference_in_changes_between_members_as_percent_of_their_mean_size": 14.7}, "LDA against r²SCAN+rVV10": {"on_each_member's_sign": {"agree": 2, "disagree": 0}, "on_each_pair's_order": {"agree": 1, "disagree": 0}, "mean_difference": 0.91, "mean_absolute_difference_as_percent_of_the_mean_size": 20.5, "mean_absolute_difference_in_changes_between_members_as_percent_of_their_mean_size": 30.4}}}, {"quantity": "the tetragonal phase's static permittivity normal to the film, with its fourfold axis at about 55° to the film's normal", "methods_and_checks": ["DFT, for one domain at 0 K, from structures that the learned potential PET-MAD proposed. Each functional has its own relaxations. Against measurements, the static permittivity of stress-free cells in r²SCAN+rVV10 had errors of −31 to +145% (8 values) in HfO2 and its alloys and −11 to +27% (6 values) in ZrO2 and its alloys."], "members": [{"member": "Sr", "r²SCAN+rVV10": 35.3, "r²SCAN": 39.5, "PBEsol": 36.1, "LDA": 31.9}, {"member": "Mg", "r²SCAN+rVV10": 37.5, "r²SCAN": 38.5, "PBEsol": 40.7}, {"member": "Ca", "note": "In r²SCAN the tetragonal cell has distorted with the cell's own period, and only 62% of the Hf and Zr that could have eight bonds keep them. That can halve its permittivity. The other methods are in a less distorted form.", "r²SCAN+rVV10": 37.4, "r²SCAN": 38.7, "PBEsol": 39.7}, {"member": "Ba", "note": "In every method the tetragonal cell has distorted with the cell's own period, and only 40 to 49% of the Hf and Zr that could have eight bonds keep them. That can halve its permittivity.", "r²SCAN+rVV10": 29.3, "r²SCAN": 30.7, "PBEsol": 30.4, "LDA": 28.5}], "agreement": {"margin": 0.4, "all methods": {"on_each_member's_sign": {"agree": 4, "disagree": 0}, "on_each_pair's_order": {"agree": 3, "disagree": 2, "too_close_to_tell": 1}}, "r²SCAN against r²SCAN+rVV10": {"on_each_member's_sign": {"agree": 4, "disagree": 0}, "on_each_pair's_order": {"agree": 3, "disagree": 2, "too_close_to_tell": 1}, "mean_difference": 1.98, "mean_absolute_difference_as_percent_of_the_mean_size": 5.7, "mean_absolute_difference_in_changes_between_members_as_percent_of_their_mean_size": 36.3}, "PBEsol against r²SCAN+rVV10": {"on_each_member's_sign": {"agree": 4, "disagree": 0}, "on_each_pair's_order": {"agree": 5, "disagree": 0, "too_close_to_tell": 1}, "mean_difference": 1.85, "mean_absolute_difference_as_percent_of_the_mean_size": 5.3, "mean_absolute_difference_in_changes_between_members_as_percent_of_their_mean_size": 31.5}, "LDA against r²SCAN+rVV10": {"on_each_member's_sign": {"agree": 2, "disagree": 0}, "on_each_pair's_order": {"agree": 1, "disagree": 0}, "mean_difference": -2.1, "mean_absolute_difference_as_percent_of_the_mean_size": 6.5, "mean_absolute_difference_in_changes_between_members_as_percent_of_their_mean_size": 43.3}}}]}